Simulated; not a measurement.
{"formula": "Zn5Ga3", "space_group": "Cmmm", "property": "plasma frequency and Fermi velocity", "method": {"name": "r²SCAN", "program": "The DFT code and BoltzTraP2 26.3.1", "known_error": "In our tests on 28 metals, its plasma frequencies missed the measured ones by 13% in the median and were mostly too high, most of all in the magnets Fe and FeSn, at 1.7 and 2.6 times the measured."}, "notes": ["BoltzTraP2 interpolated the bands from 14136 irreducible k-points. The sums over the Fermi surface are at 300 K, without spin–orbit coupling. The plasma frequency is Drude's, unscreened. All electrons are taken to have one mean free path λ, which isn't calculated. Correlations that make electrons heavier are left out."], "values": {"plasma_frequency_eV": 11.27, "rms_fermi_velocity_1e5_m_per_s": 16.3, "resistivity_times_mean_free_path_1e-16_ohm_m2": 6.48, "lowest_plasma_frequency_eV": 10.88, "highest_plasma_frequency_eV": 11.6, "resistivity_times_mean_free_path_along_best_axis_1e-16_ohm_m2": 6.09, "resistivity_times_mean_free_path_along_worst_axis_1e-16_ohm_m2": 7.01}, "structure": {"cell": {"a": 7.922, "b": 7.889, "c": 3.946}, "sites": [["Zn", "2a", 0, 0, 0], ["Zn", "4e", 0.25, 0.25, 0], ["Zn", "4h", 0.2466, 0, 0.5], ["Ga", "2b", 0.5, 0, 0], ["Ga", "4j", 0, 0.2458, 0.5]], "relaxed_in": "r²SCAN", "starting_structure": "a calculated one from the Alexandria database"}, "ground_state": {"method": "r²SCAN", "program": "dft", "energy_above_hull_meV_per_atom": 79, "magnetic_order": "none"}, "notes_on_the_results": {"notes": ["The plasma frequency is 11.60 eV along c, 11.31 along b and 10.88 along a, with a root mean square of 11.27. On their own k-mesh, these sums have 0.28 states per eV and atom at the Fermi level.", "The resistivity times λ is 6.09 × 10⁻¹⁶ Ω m² along c, 6.42 along b and 7.01 along a, with a harmonic mean of 6.48."]}, "run_times": {"this_property": ["r²SCAN single point with band energies (8 atoms, 350 k-points, bands at 111 k-points): 15 s on 4 vCPUs (AMD EPYC).", "r²SCAN single point with band energies, 28 runs (8 atoms, 350 k-points): from 7 s (bands at 258 k-points) to 22 s (bands at 1,009 k-points) on 16 vCPUs (AMD EPYC), summing to 6.3 min.", "BoltzTraP2, band interpolation and Boltzmann transport, 4 runs (8 atoms, 10 bands): from 17 s (258 irreducible k-points) to 34 s (1,812 irreducible k-points) on 4 vCPUs (AMD EPYC), summing to 89 s.", "BoltzTraP2, band interpolation and Boltzmann transport, 2 runs (8 atoms, 10 bands): 89 s (5,074 irreducible k-points) and 13 min (14,136 irreducible k-points) on 32 vCPUs.", "Together these used 9.7 vCPU-hours."]}}